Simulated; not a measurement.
{"formula": "KLiUSe3", "space_group": "Cmcm", "property": "magnetic ground state among collinear orders", "method": {"name": "r²SCAN+rVV10", "program": "dft", "known_error": "On compounds of Ce, Yb and the actinides in our tests, it told rightly whether a magnet has a net moment or is an antiferromagnet in 29 of 41, and gave moments to 30 of 43 that have no magnetic order. Its competing phases and elements may have used any of our builds. Put on one zero, their energies agreed within 0.13 meV per atom in nine of ten, but about one magnetic run in fifty ended in another state."}, "notes": ["The moments are spins alone, and a site's is that within a sphere whose radius is about 0.4 of its atom's shortest bond.", "A label such as Se1 counts that element's sites, in the structure's order.", "The values with spin–orbit coupling rest on a further run, with no atom moved and the spins started along c. All the others leave it out. A small change in an actinide's spin doesn't show that the coupling matters little.", "The polarisation is averaged over about 0.1 eV.", "A partly filled 5f shell has several states in r²SCAN, and a calculation can end in one that is up to 0.1 eV per atom above the lowest, with another gap and another ranking of the magnetic orders.", "The moments on uranium are the spins alone, without the orbital moment, which opposes the spin and is usually as large or larger. The real moments on uranium, and their order, may be quite different, or they may vanish.", "r²SCAN+rVV10 can give a metal moments that are too large, or that the real one lacks, and can choose the wrong order."], "caution": "Some of these results are doubtful; see the notes after them.", "values": {"magnetic_order": "ferromagnetic", "kind_of_order_is_decided_in_this_method": false, "net_moment_μB_per_formula_unit": 2.0, "magnetisation_T": 0.14, "site_moments_μB": {"U": 2.04, "Se1": -0.06, "Se2": -0.07}, "spin_polarisation_at_fermi_level_percent": 100, "whole_band_gap_of_the_insulating_spin_eV": 2.74, "with_spin_orbit": {"sizes_of_spin_moments_μB": {"U": 1.88}, "net_spin_moment_μB_per_formula_unit": 1.89}, "without_it_on_the_same_k_points": {"sizes_of_spin_moments_μB": {"U": 2.01}, "net_spin_moment_μB_per_formula_unit": 2.0}, "list_of_orders": [{"order": "spins opposed in all of the U–U pairs at 4.21 Å, none at 5.45 Å and half at 7.31 Å", "energy_meV_per_magnetic_atom": -18.7}, {"order": "spins opposed in all of the U–U pairs at 4.21 Å, half at 5.45 Å and half at 7.31 Å", "energy_meV_per_magnetic_atom": -15.8}, {"order": "spins opposed in all of the U–U pairs at 4.21 Å, all at 5.45 Å and half at 7.31 Å", "energy_meV_per_magnetic_atom": -12.9}, {"order": "parallel spins", "energy_meV_per_magnetic_atom": 0}]}, "structure": {"cell": {"a": 4.215, "b": 14.006, "c": 10.898}, "sites": [["K", "4c", 0, 0.2574, 0.25], ["Li", "4c", 0, 0.537, 0.25], ["U", "4a", 0, 0, 0], ["Se", "4c", 0, 0.9391, 0.25], ["Se", "8f", 0, 0.3707, 0.5543]], "relaxed_in": "r²SCAN+rVV10", "starting_structure": "a calculated one from the Open Quantum Materials Database"}, "ground_state": {"method": "r²SCAN+rVV10", "program": "dft", "energy_above_hull_meV_per_atom": 0}, "notes_on_the_results": {"notes": ["By their coarse meshes of k-points, the list's energies can be several meV off.", "The magnetic order is undecided, since the lowest states are too close to rank with confidence. One of them has opposed spins and no net moment, and the values are for another. The pairs that Se bridges at over 140° are U–Se–U at 5.45 Å (145°).", "No state is clearly lower than this one, of those found from ten collinear starts. The list's distances and energies, per U, are from rougher runs with fewer k-points, on the structure relaxed from parallel spins. With the two compared states relaxed and with the full k-points, the best other state lies 0.3 meV per U lower. That is so slight that parallel spins are shown by convention. The gap depends on the order: in r²SCAN+rVV10 and on the same k-points, another state, with opposed spins and no net moment, has a gap of 0.77 eV. The list leaves out further states, from +0.2 up.", "It is a half-metal, with its gap in the minority spin. r²SCAN puts the filled 5f levels of uranium too high and the empty ones too low, which can close a gap, and then makes its magnetic order and spin polarisation unreliable."]}}